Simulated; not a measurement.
{"material": "amorphous SiO₂/largely crystalline HfO₂ with an oxide layer of 75% Ti and 25% Tb", "family": "dipole layers between amorphous silica and largely crystalline hafnia", "design": {"dopant": "Tb", "codopant": "Ti", "share": 75}, "added_cations_1e14_per_cm2": {"Tb": 1.81, "Ti": 5.44}, "method": "Learned potentials made this structure. NEP89 quenched the two films, and PET-MAD relaxed them, and then, with every mass set to 25 u, melted the middle of the stack at 5000 K, held it at 3200 K for 4.5 ps, cooled it to 1400 K in 9 ps and then to 100 K, and relaxed it. r²SCAN in our DFT code at 500 eV (PAW, Γ point, dipole correction) then relaxed it for up to 12 steps, towards 0.12 eV/Å. Atoms tagged 0 stayed where the potentials put them, and those tagged 2 moved as one body. The undoped stacks' and crystalline oxides' values were calculated beforehand in our DFT code, with the same PAW files. A threshold shift is the vacuum step of a blank, which is the same stack with a layer of HfO₂, less this stack's. The learned potential is poor for open 4f shells, so it melted Y in place of Tb, and only the DFT relaxation tells the two apart. There Tb is trivalent, with its 4f electrons held in the core, so their levels are left out of the gap.", "check_against_measurements": "This method missed its check: for six elements, differences between mean shifts were 0.32 V off, where 0.25 was allowed and predicting no change gives 0.44. That supports a large change's direction, and not its size. The other quantities are unchecked. No measured shift was compared for Tb. Measured with Ti alone, in other stacks: about +0.25 V for 1 nm of its oxide (Maeng et al., Applied Physics Letters 96, 082905, 2010).", "limits": "There is no silicon channel, gate metal or fixed charge, and the layer was put at the interface by hand. The potentials have no explicit long-range electrostatics. PET-MAD's energies favour large dipoles more than r²SCAN's do, so it probably exaggerates differences between layers. The slab's free faces can set its gap. The melt's height is fixed by an assumed volume for each oxide, which the added thickness mostly repeats.", "note": "This is one small glass. Its step scatters from glass to glass by 0.6 to 1.2 V, depending on the layer, so only the mean of many is a prediction. A state's shares are as our DFT code divides it among the atoms, and another division would give other shares.", "caution": "Some of these results are doubtful; see the notes after them.", "zero_of_the_shifts": "The blank only adds HfO₂ to HfO₂, which should shift nothing, yet its vacuum step lies 0.26 ± 0.05 V from that of the stack with no layer, for an unknown cause. So the zero of these shifts is unsure by about that much, and those from the blank were mostly more negative than the measured ones. This layer's mean shift is negative from the blank and positive from the stack with no layer, so the calculation doesn't show which way it moves a threshold.", "threshold_shift_of_all_cells_V": {"mean": -0.127, "standard_error": 0.06, "cells": 128, "mean_from_the_stack_with_no_layer": 0.138}, "r2SCAN": {"vacuum_step_hafnia_less_silica_eV": -2.296, "slab_gap_eV": 3.279, "highest_filled_state_shares": {"O": 0.95, "Si": 0.02, "Hf": 0.01, "Ti": 0.03, "Tb": 0.0}, "lowest_empty_state_shares": {"O": 0.22, "Si": 0.0, "Hf": 0.04, "Ti": 0.73, "Tb": 0.01}, "threshold_shift_V": 1.205, "largest_force_left_eV_per_angstrom": 0.081, "dopants": {"Tb": {"effective_coordination_number": 5.59, "oxygen_bond_angstrom": 2.317, "share_of_its_oxygens_on_Si": 0.17, "share_of_its_oxygens_on_Hf": 0.5}, "Ti": {"effective_coordination_number": 4.61, "oxygen_bond_angstrom": 1.887, "share_of_its_oxygens_on_Si": 0.33, "share_of_its_oxygens_on_Hf": 0.46}}, "Si_O_Si_bridges": 44, "oxygens_on_one_Si": 8, "O_O_bonds": 0}, "structure_from_the_learned_potentials": {"cell_angstrom": [10.5, 10.5, 29.0], "elements": "O O O Si O O Si Si O O O O O O Si O O Si Si O O O Si O O Si Si Si Si O O O Si Si O O O O O O O O O Si O Si O O O O O O Si Si Si O Si O Si O Si O O Si O Si Si O O O O O O O Hf Hf O O O Hf O O O Hf O Hf Hf O O O O Hf O Hf O O Hf O Hf O Hf O O Hf O Hf O O O O O O Hf O O O O Hf Hf Hf O O O O O Hf O Hf O O O Hf Hf Hf O O Hf O Hf O O O O O O Ti O Tb O Ti Ti Ti O O O O Ti O O O O O Ti O Tb O O", "tags": "01010100010011000111100111110000001010000111001100110011100000001111001121211112211112222111111121111222212212222111221122211112121121122122112111111111111111111111111", "positions_angstrom": [[1.491, 1.993, 8.821], [2.387, 4.049, 10.463], [9.067, 2.102, 5.315], [4.154, 9.482, 13.114], [9.126, 8.83, 7.473], [1.109, 6.579, 11.724], [10.117, 4.784, 8.197], [3.852, 3.66, 6.484], [1.049, 8.034, 7.539], [2.927, 8.589, 12.466], [8.272, 7.332, 5.472], [5.706, 0.946, 8.042], [7.552, 1.94, 9.954], [0.228, 10.183, 8.904], [5.2, 6.271, 7.099], [8.322, 10.027, 5.277], [3.523, 3.583, 8.044], [0.707, 0.92, 9.792], [3.145, 3.082, 11.581], [7.259, 6.575, 13.59], [8.493, 0.688, 12.444], [2.605, 4.09, 5.572], [10.39, 8.672, 8.475], [1.669, 0.271, 10.938], [9.088, 6.284, 11.737], [8.578, 1.849, 11.258], [6.23, 9.124, 10.866], [8.088, 7.338, 12.424], [1.323, 4.971, 5.946], [8.034, 4.657, 5.669], [4.728, 7.453, 6.093], [4.507, 6.543, 8.546], [7.152, 0.854, 8.793], [3.943, 8.838, 6.389], [2.621, 7.544, 10.043], [4.949, 4.838, 6.394], [10.24, 5.058, 9.779], [9.481, 3.463, 7.493], [6.614, 1.457, 5.596], [8.233, 0.871, 7.574], [0.058, 4.29, 5.207], [7.054, 10.035, 9.787], [2.0, 2.38, 12.532], [3.9, 7.891, 9.163], [1.112, 4.947, 7.574], [1.286, 8.006, 5.927], [10.027, 1.732, 10.518], [3.689, 2.095, 10.366], [4.82, 10.1, 5.962], [6.773, 6.34, 7.36], [8.352, 3.089, 12.293], [10.169, 7.73, 9.767], [9.26, 3.594, 5.876], [5.319, 1.043, 6.452], [2.749, 2.937, 9.278], [4.951, 8.613, 10.079], [1.96, 0.727, 12.455], [9.29, 6.03, 7.557], [9.034, 8.709, 5.848], [0.013, 8.662, 5.199], [8.076, 6.075, 6.476], [2.578, 8.879, 5.538], [1.52, 6.485, 5.449], [8.101, 0.973, 5.951], [7.14, 7.86, 11.232], [2.59, 7.234, 11.631], [10.321, 6.41, 10.722], [8.878, 8.624, 13.004], [3.565, 8.89, 7.968], [4.25, 2.17, 6.056], [3.285, 8.625, 17.979], [5.542, 9.644, 12.266], [6.814, 5.498, 23.095], [0.32, 8.577, 14.763], [4.102, 5.735, 23.195], [4.557, 9.588, 19.313], [4.334, 3.63, 12.499], [2.186, 0.085, 15.969], [5.457, 4.842, 14.792], [4.218, 1.832, 23.234], [8.126, 0.383, 23.237], [6.118, 0.38, 19.695], [6.901, 1.244, 17.038], [3.116, 2.709, 18.336], [8.191, 8.02, 18.394], [6.883, 7.425, 22.408], [1.32, 3.691, 21.626], [5.18, 7.448, 23.628], [10.4, 3.615, 23.214], [3.427, 0.433, 13.086], [3.647, 3.634, 20.064], [1.858, 10.065, 17.747], [9.429, 1.127, 14.926], [7.5, 9.847, 17.245], [8.178, 1.624, 20.792], [6.881, 4.123, 19.791], [9.476, 9.205, 23.03], [0.198, 7.369, 19.946], [2.159, 5.082, 16.08], [3.384, 0.67, 18.814], [7.462, 6.02, 18.849], [7.942, 8.183, 23.801], [8.229, 6.308, 21.264], [9.092, 5.235, 22.788], [5.609, 2.082, 21.801], [6.956, 2.111, 18.858], [2.632, 2.242, 22.153], [4.812, 5.522, 21.38], [1.116, 1.625, 17.737], [2.248, 5.148, 22.632], [2.896, 0.124, 23.394], [8.401, 9.139, 21.32], [6.304, 4.004, 21.646], [0.149, 8.974, 17.694], [3.278, 9.621, 21.024], [8.528, 9.194, 15.702], [10.175, 6.895, 23.274], [4.091, 9.062, 22.864], [4.011, 5.53, 19.493], [9.959, 7.736, 16.239], [4.549, 3.782, 23.709], [5.41, 0.143, 23.354], [7.937, 3.422, 22.693], [5.148, 2.779, 18.072], [8.888, 6.056, 15.768], [0.75, 5.641, 18.967], [0.985, 3.575, 19.487], [9.303, 1.927, 22.571], [7.054, 4.998, 17.19], [0.124, 0.477, 23.182], [0.693, 10.434, 19.762], [10.192, 1.81, 19.111], [6.746, 0.242, 21.729], [9.644, 8.972, 19.553], [2.412, 6.37, 20.217], [2.795, 7.475, 23.09], [1.605, 0.346, 21.661], [2.474, 4.832, 14.13], [1.212, 6.952, 21.883], [5.716, 8.896, 21.461], [0.256, 1.932, 21.142], [0.031, 5.232, 21.231], [0.754, 8.921, 21.997], [2.702, 4.892, 18.054], [3.506, 6.64, 15.943], [4.1, 5.116, 13.498], [0.297, 3.917, 16.135], [5.717, 2.866, 15.854], [6.152, 7.3, 16.029], [9.686, 9.864, 14.031], [6.976, 5.927, 15.268], [4.492, 8.111, 16.235], [5.602, 9.292, 17.535], [8.793, 2.844, 18.111], [7.981, 3.545, 15.313], [5.574, 6.722, 19.1], [8.086, 2.057, 13.865], [8.773, 0.216, 18.631], [0.889, 6.414, 17.046], [9.358, 5.349, 18.402], [0.785, 0.329, 13.465], [3.06, 3.109, 16.27], [9.029, 4.271, 16.636], [3.807, 6.295, 12.164], [1.136, 1.812, 15.333], [4.45, 8.992, 14.641], [6.427, 1.674, 14.245]]}, "structure_after_r2SCAN": {"cell_angstrom": [10.5, 10.5, 29.0], "elements": "O O O Si O O Si Si O O O O O O Si O O Si Si O O O Si O O Si Si Si Si O O O Si Si O O O O O O O O O Si O Si O O O O O O Si Si Si O Si O Si O Si O O Si O Si Si O O O O O O O Hf Hf O O O Hf O O O Hf O Hf Hf O O O O Hf O Hf O O Hf O Hf O Hf O O Hf O Hf O O O O O O Hf O O O O Hf Hf Hf O O O O O Hf O Hf O O O Hf Hf Hf O O Hf O Hf O O O O O O Ti O Tb O Ti Ti Ti O O O O Ti O O O O O Ti O Tb O O", "tags": "01010100010011000111100111110000001010000111001100110011100000001111001121211112211112222111111121111222212212222111221122211112121121122122112111111111111111111111111", "positions_angstrom": [[1.491, 1.993, 8.821], [2.394, 4.04, 10.463], [9.067, 2.102, 5.315], [4.16, 9.481, 13.044], [9.126, 8.83, 7.473], [1.133, 6.549, 11.688], [10.117, 4.784, 8.197], [3.852, 3.66, 6.484], [1.049, 8.034, 7.539], [2.954, 8.498, 12.497], [8.272, 7.332, 5.472], [5.706, 0.946, 8.042], [7.537, 1.97, 9.922], [0.198, 10.191, 8.888], [5.2, 6.271, 7.099], [8.322, 10.027, 5.277], [3.523, 3.583, 8.044], [0.688, 0.925, 9.757], [3.162, 3.076, 11.566], [7.143, 6.742, 13.46], [8.496, 0.79, 12.409], [2.605, 4.09, 5.572], [10.39, 8.672, 8.475], [1.666, 0.278, 10.882], [9.104, 6.306, 11.756], [8.581, 1.915, 11.196], [6.22, 9.102, 10.812], [8.057, 7.397, 12.299], [1.323, 4.971, 5.946], [8.034, 4.657, 5.669], [4.728, 7.453, 6.093], [4.507, 6.543, 8.546], [7.152, 0.854, 8.793], [3.943, 8.838, 6.389], [2.554, 7.626, 9.982], [4.949, 4.838, 6.394], [10.228, 5.048, 9.784], [9.481, 3.463, 7.493], [6.614, 1.457, 5.596], [8.233, 0.871, 7.574], [0.058, 4.29, 5.207], [7.057, 10.048, 9.785], [2.011, 2.4, 12.539], [3.887, 7.891, 9.149], [1.112, 4.947, 7.574], [1.286, 8.006, 5.927], [10.03, 1.762, 10.485], [3.7, 2.089, 10.357], [4.82, 10.1, 5.962], [6.773, 6.34, 7.36], [8.368, 3.198, 12.17], [10.162, 7.732, 9.77], [9.26, 3.594, 5.876], [5.319, 1.043, 6.452], [2.75, 2.932, 9.271], [4.894, 8.662, 10.075], [1.939, 0.74, 12.391], [9.29, 6.03, 7.557], [9.034, 8.709, 5.848], [0.013, 8.662, 5.199], [8.076, 6.075, 6.476], [2.578, 8.879, 5.538], [1.52, 6.485, 5.449], [8.101, 0.973, 5.951], [7.123, 7.802, 11.053], [2.594, 7.228, 11.544], [10.322, 6.406, 10.713], [8.807, 8.733, 12.804], [3.565, 8.89, 7.968], [4.25, 2.17, 6.056], [3.179, 8.895, 17.814], [5.587, 9.58, 12.258], [6.617, 5.798, 22.859], [0.19, 8.745, 14.59], [3.905, 6.036, 22.959], [4.424, 9.873, 19.149], [4.327, 3.616, 12.526], [2.136, 0.352, 15.761], [5.363, 5.079, 14.674], [4.021, 2.133, 22.998], [7.929, 0.684, 23.001], [5.942, 0.705, 19.483], [6.786, 1.494, 16.817], [3.037, 2.965, 18.092], [8.108, 8.289, 18.147], [6.686, 7.726, 22.172], [1.123, 3.992, 21.39], [4.983, 7.748, 23.392], [10.203, 3.916, 22.978], [3.426, 0.416, 12.924], [3.594, 3.908, 19.802], [1.758, 10.336, 17.52], [9.391, 1.353, 14.807], [7.394, 10.111, 17.015], [7.971, 1.921, 20.574], [6.734, 4.405, 19.57], [9.279, 9.506, 22.794], [0.05, 7.652, 19.708], [2.077, 5.346, 15.862], [3.244, 0.944, 18.614], [7.324, 6.284, 18.633], [7.745, 8.484, 23.565], [8.032, 6.609, 21.028], [8.895, 5.535, 22.552], [5.412, 2.382, 21.565], [6.837, 2.392, 18.629], [2.435, 2.542, 21.916], [4.615, 5.823, 21.144], [1.012, 1.9, 17.487], [2.051, 5.448, 22.396], [2.7, 0.425, 23.158], [8.204, 9.439, 21.083], [6.107, 4.304, 21.41], [0.033, 9.268, 17.479], [3.08, 9.907, 20.805], [8.406, 9.443, 15.463], [9.978, 7.195, 23.038], [3.894, 9.362, 22.628], [3.849, 5.811, 19.243], [9.823, 7.974, 16.079], [4.352, 4.083, 23.473], [5.213, 0.443, 23.118], [7.74, 3.723, 22.457], [5.035, 3.021, 17.814], [8.785, 6.27, 15.584], [0.61, 5.911, 18.731], [0.835, 3.851, 19.277], [9.106, 2.228, 22.335], [6.95, 5.21, 16.996], [-0.073, 0.778, 22.946], [0.556, 10.733, 19.526], [10.099, 2.092, 18.849], [6.549, 0.543, 21.492], [9.513, 9.265, 19.334], [2.236, 6.604, 19.994], [2.598, 7.776, 22.854], [1.408, 0.646, 21.425], [2.481, 5.16, 13.917], [1.015, 7.253, 21.647], [5.52, 9.197, 21.225], [0.056, 2.222, 20.903], [-0.172, 5.524, 20.995], [0.557, 9.222, 21.761], [2.525, 5.101, 17.848], [3.484, 6.828, 15.965], [4.128, 5.245, 13.286], [0.2, 4.18, 15.911], [5.542, 3.028, 15.59], [6.147, 7.558, 15.967], [9.541, 10.036, 13.841], [6.872, 6.155, 15.165], [4.45, 8.311, 16.213], [5.521, 9.552, 17.426], [8.677, 3.116, 17.89], [7.861, 3.759, 15.118], [5.433, 6.997, 18.862], [8.054, 2.267, 13.784], [8.641, 0.492, 18.406], [0.787, 6.684, 16.822], [9.224, 5.626, 18.179], [0.71, 0.42, 13.346], [2.975, 3.375, 16.022], [8.937, 4.5, 16.426], [3.899, 6.291, 11.838], [1.06, 2.066, 15.068], [4.414, 9.157, 14.616], [6.399, 1.799, 14.06]]}, "notes_on_the_results": {"known_limit": "Where our DFT code holds a lanthanide's 4f shell in the core, it uses pslibrary's PAW files with an added f projector. That projector was set by agreement with VASP, so a repeat in VASP isn't wholly independent. "}, "run_times": ["melt and quench of 2 cells with the learned potential PET-MAD, 64 runs (167 atoms): 2,082 to 5,155 s each on 4 vCPUs (AMD EPYC, Intel Xeon).", "r²SCAN relaxation in our DFT code, 128 runs (167 atoms): 120 to 1,335 s each on 16 vCPUs (AMD EPYC, Intel Xeon).", "HSE06 single point in our DFT code, 4 runs (167 atoms): 457 to 1,070 s each on 16 vCPUs (AMD EPYC, Intel Xeon)."]}